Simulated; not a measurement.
{"formula": "CaLaCuSe3", "space_group": "Cmcm", "property": "refractive index and optical absorption", "method": {"name": "r²SCAN+rVV10 by independent particles, moved to HSE06's gap, without excitons, local fields, phonons or spin–orbit coupling", "program": "dft", "known_error": "In our tests on 54 crystals with direct gaps over 1.2 eV, it missed the refractive index measured below the gap by 3% on average, while Abbe numbers were about a quarter too high, and absorption near the edge was often only half the measured."}, "notes": ["r²SCAN+rVV10 misplaces the f levels of La, so the transitions from or to them are unreliable.", "The onsets share the error of HSE06's gap. In our tests on 80 compounds of Cu or Ag, HSE06 missed the measured gap by 0.35 eV on average, and was usually too narrow.", "Coordinates of k are in the reciprocal axes of the conventional cell.", "The remaining notes are on the crystal's structure and ground state.", "r²SCAN+rVV10 puts Cu's and Ag's filled d levels too high, so such a compound's gap is typically 0.6 to 1.1 eV too narrow, and can close."], "caution": "Some of these results are doubtful; see the notes after them.", "structure": {"cell": {"a": 4.082, "b": 13.043, "c": 11.192}, "sites": [["Ca", "4c", 0, 0.2453, 0.25], ["La", "4a", 0, 0, 0], ["Cu", "4c", 0, 0.5266, 0.25], ["Se", "4c", 0, 0.9143, 0.25], ["Se", "8f", 0, 0.3516, 0.5847]], "relaxed_in": "r²SCAN+rVV10", "starting_structure": "a calculated one from the Alexandria database"}, "values": {"refractive_index_at_long_wavelengths": 2.62, "electronic_permittivity": 6.85, "refractive_index_at_589_nm": 2.87, "refractive_index_at_589_nm_by_polarisation": {"along a": 2.87, "along b": 2.86, "along c": 2.88}, "birefringence_at_long_wavelengths": 0.052, "birefringence_at_589_nm": 0.024, "abbe_number": null, "onset_of_direct_absorption_at_1_per_μm_eV": 2.42, "onset_above_band_gap_eV": 0.53, "onset_of_direct_absorption_at_10_per_μm_eV": 3.4, "direct_absorption_at_589_nm_per_μm": 0, "efficiency_of_an_ideal_solar_cell_0.5_μm_thick_by_direct_absorption_percent": 10.9}, "ground_state": {"method": "r²SCAN+rVV10", "program": "dft", "energy_above_hull_meV_per_atom": 53, "magnetic_order": "none"}, "notes_on_the_results": {"notes": ["Every transition is moved up by 0.57 eV, which makes the least direct gap 2.17 eV, as in HSE06. The band gap in HSE06 is 1.89 eV, and without phonons nothing is absorbed between the two.", "The transition across r²SCAN+rVV10's least direct gap, at the zone-boundary point k = (0, 1, 0), is forbidden or nearly so: its Kane energy 2|p|²/m is under 0.01 eV. The first transition at that point whose mean Kane energy is 1 eV or more lies 1.26 eV higher.", "Some polarisation reaches 1 per μm at 2.39 eV, and at 2.67 eV all of them do, a spread of 0.28 eV. By axis, it is first reached at 2.67 eV along a, 2.39 eV along b and 2.57 eV along c.", "Up to 9 eV, the mean ε₂, smoothed, has peaks of 9.8 at 4.0 eV and 8.7 at 6.2 eV.", "The mean index rises by 0.3016 from 656 to 486 nm, for an Abbe number of 6.2, which doesn't count, since the crystal absorbs at or near those wavelengths.", "Sunlight (AM1.5G) offers 17.3 mA/cm² above the band gap of 1.89 eV, of which a film 500 nm thick on a mirror, with no reflection at its front, absorbs 7.5 by direct transitions. With only the radiative loss of a perfect absorber with that gap, a film's efficiency would be 10.9%.", "Spin–orbit coupling, which is left out, narrows the band gap by 0.06 eV, and may move the onsets by as much."]}, "run_times": {"this_property": ["HSE06 single point with band energies (12 atoms, 81 k-points, bands at 4 k-points): 53 s on 16 vCPUs (AMD EPYC).", "r²SCAN+rVV10 single point with independent-particle optics, 2 runs (12 atoms, 80 k-points): 44 s (1 k-point for the optics, 56 empty bands) and 13 min (89 empty bands) on 4 vCPUs (AMD EPYC).", "Together these used 69 vCPU-minutes."]}}